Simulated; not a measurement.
{"formula": "KFe(CO3)2", "space_group": "R-3", "property": "orbital make-up of the electronic states", "method": {"name": "r²SCAN+U (U = 2.5 eV on Fe), with Löwdin's projections of the states", "program": "our DFT code", "known_error": "In our tests on eleven compounds of Cr to Ni, VASP's U, which acts on other orbitals than our DFT code's, gave the d states 1 to 9 points more of the valence edge, in one made the lowest empty state another band's, and moved the d states' centre up by up to 0.4 eV and the anion's p down by up to 0.6 in the five where those were compared, while another choice of orbitals often changes a share by 10 to 60% of itself."}, "notes": ["Our DFT code projects the states on free atoms' orbitals, made orthogonal by Löwdin's method, and our own script averages over energy, so counts and shares are approximate.", "A shell's centre is the mean energy of the middle 80% of its filled states, over all its element's atoms, and its marks are the means around their 10% and 90% points. Its count includes its share of the bonds, so a formally empty shell has one too.", "What a shell has below the lowest energy that is counted, as in the 2s bands of N, O and F, is left out, so its count can be short.", "Energies are from the valence-band top, and states are counted down to −12 eV, or −17 for K 3p. A shell may have gaps between its marks, so its centre is a mean and needn't be a level. Weight in a distant band can pull a mark far out, and the centre too.", "The U lowers the filled states of the shell that it acts on and raises the empty ones, so these figures depend on its size.", "The shares of the highest filled and the lowest empty state are means over any states that are degenerate with them. Those within 0.3 eV can differ, since a flatter band nearby can outweigh that state.", "The rest of the states lies in shells that aren't named, such as most elements' outer s, or in no orbital, as between the atoms. Most metals' empty p shells aren't projected on, so their neighbours' counts and shares take in part of that weight.", "The remaining notes are on the crystal's structure and ground state.", "A non-collinear magnetic order, of which none was calculated, may be lower.", "In our tests on oxides, the gap in r²SCAN with a U missed measured ones by 0.5 eV on average, and was about as often too wide as too narrow.", "r²SCAN+U can choose the wrong magnetic order, or give one to a crystal that really has none."], "values": {"filled_shells": {"K 3p": {"electrons_per_atom": 6.0, "centre_eV": -11.16, "lower_mark_eV": -11.2, "upper_mark_eV": -11.1}, "Fe 3d": {"electrons_per_atom": 5.6, "centre_eV": -5.93, "lower_mark_eV": -8.2, "upper_mark_eV": -2.2}, "C 2p": {"electrons_per_atom": 1.4, "centre_eV": -6.14, "lower_mark_eV": -7.4, "upper_mark_eV": -4.7}, "O 2p": {"electrons_per_atom": 4.8, "centre_eV": -3.31, "lower_mark_eV": -7.7, "upper_mark_eV": -0.6}}, "shares_within_0.3_eV_of_the_valence_band_top_percent": {"O 2p": 92, "Fe 3d": 6, "the rest": 1}, "shares_within_0.3_eV_of_the_conduction_band_bottom_percent": {"Fe 3d": 90, "O 2p": 8, "C 2p": 1, "the rest": 1}, "shares_of_the_highest_filled_state_percent": {"O 2p": 94, "Fe 3d": 5, "the rest": 1}, "shares_of_the_lowest_empty_state_percent": {"Fe 3d": 91, "O 2p": 5, "C 2p": 3, "the rest": 1}}, "structure": {"cell": {"a": 4.845, "c": 18.02}, "sites": [["K", "3a", 0, 0, 0], ["Fe", "3b", 0, 0, 0.5], ["C", "6c", 0, 0, 0.2294], ["O", "18f", 0.0455, 0.4331, 0.8979]], "relaxed_in": "r²SCAN+U (U = 2.5 eV on Fe)", "starting_structure": "a calculated one from the Alexandria database"}, "ground_state": {"method": "r²SCAN+U", "program": "our DFT code", "energy_above_hull_meV_per_atom": 0, "magnetic_order": "antiferromagnetic"}, "notes_on_the_results": {"notes": ["The highest energy at which K 3p holds most of the states is −11.07 eV, and the next band begins 1.55 eV above that."]}, "run_times": {"this_property": ["Our DFT code, r²SCAN+U single point with density of states (20 atoms, 72 k-points, 819-point k-mesh for the density of states, spin-polarised): 2.1 min on 16 vCPUs (Intel Xeon)."]}}